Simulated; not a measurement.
{"material": "amorphous Si₀.₆Hf₀.₄O₁.₇₁N₀.₁₉ on 4H-SiC", "family": "amorphous insulators on GaN and silicon carbide", "design": {"channel": "4H-SiC", "host": "Si", "guest": "Hf", "share": 0.4, "nitrogen": 0.1}, "what": "one periodic stack of amorphous Si₀.₆Hf₀.₄O₁.₇₁N₀.₁₉ and 4H-SiC(0001), with two interfaces", "formula": "Hf14C120H24N8O70Si141", "method": "Quenched from the melt with the learned potential PET-MAD, and partly relaxed in r²SCAN with the channel's inner planes held. The barriers use this stack's line-up, HSE06 edges for the channel, and dielectric-dependent PBE0 edges for the vibrating glass. The channel is two mirrored halves, whose backs are capped with hydrogen and face each other across a gap.", "check_against_measurements": {"summary": "Barriers for holes were compared with 18 photoemission values from three groups, mostly of simple oxides on GaN. A change of insulator within one group's values was 0.63 eV off, against 1.03 eV for predicting no change, but among the metal oxides alone it was hardly better than predicting no change. Barriers for electrons failed the same check (1.6 eV off, no better than no change), and oxynitrides, the interface's own dipole and the other properties are unchecked.", "properties": {"barrier for holes": {"bar": "missed, with an error in a change of 0.63 eV, where 0.5 was allowed and predicting no change gives 1.03", "least_change_taken_as_resolved": "0.65 eV"}}, "failed": {"barrier for electrons": "an error in a change of 1.63 eV, against a bar of 0.50 and 1.60 for predicting no change"}}, "known_limit": "Against 12 measured cases on GaN and SiC, ten of this method's conduction edges were within about 0.8 eV, as often high as low. MgO's was about 3 eV too low, and that of an oxide of Al and Ti 1.5 eV too high. So a change in the barrier for electrons between insulators was no better than predicting none.", "caveats": ["By our own rule, a cell is partly crystallised if its cations' strongest Bragg peak is over half a perfect crystal's. Glassy ones have 0.15 to 0.4 of it, and some lie between.", "The hybrid's gaps of these glasses can miss those of real films by about 2 eV either way. Silica's is 9.9 eV against a measured 8.9 (Afanas'ev and Stesmans, 2000), and MgO's barriers on GaN are 2.3 eV for holes and 0.1 for electrons, against a measured 1.2 and 2.8 (Supardan and colleagues, 2019)."], "against_photoemission": "This very pair wasn't compared. In the check's SiO₂ on 4H-SiC, the insulator's conduction edge over the channel's valence edge is 0.13 eV above one group's measured value, and the barrier for holes is 0.88 eV above one group's measured value. Nitrogen moves the valence edge, and this design may miss by another amount.", "quench_ps": 13.8, "partly_crystallised": false, "strongest_bragg_peak_of_the_cations": 0.191, "barriers_ev": {"electrons": 1.352, "holes": 2.678}, "r2scan_gap_at_one_k_point_ev": 1.814, "largest_force_left_ev_angstrom": 0.539, "structure_from_learned_potential": {"lattice_angstrom": [[9.228, 5.328, 0.0], [-9.228, 5.328, 0.0], [0.0, 0.0, 44.581]], "sites_fractional": [["Si", 0.9931, 0.5002, 0.6136], ["Si", 0.1613, 0.8342, 0.6149], ["Si", 0.9971, 0.0051, 0.6155], ["Si", 0.1684, 0.3373, 0.6163], ["Si", 0.3293, 0.6653, 0.6178], ["Si", 0.3338, 0.1695, 0.6146], ["Si", 0.5, 0.5013, 0.6134], ["Si", 0.6675, 0.8341, 0.6163], ["Si", 0.4956, 0.9988, 0.6166], ["Si", 0.6643, 0.3348, 0.6128], ["Si", 0.8318, 0.669, 0.6147], ["Si", 0.8328, 0.1694, 0.6156], ["C", 0.165, 0.6675, 0.6016], ["C", 0.3311, 0.0009, 0.6014], ["C", 0.1664, 0.1696, 0.6017], ["C", 0.3323, 0.5023, 0.6016], ["C", 0.4971, 0.8322, 0.6029], ["C", 0.4976, 0.3338, 0.5989], ["C", 0.6652, 0.6679, 0.6004], ["C", 0.8311, 0.0024, 0.6007], ["C", 0.6643, 0.1659, 0.6016], ["C", 0.8296, 0.5019, 0.5994], ["C", 0.9976, 0.8376, 0.6007], ["C", 0.0008, 0.3353, 0.6011], ["Si", 0.1669, 0.6669, 0.5588], ["Si", 0.3331, 0.0002, 0.5587], ["Si", 0.1665, 0.1672, 0.5588], ["Si", 0.3328, 0.5005, 0.5587], ["Si", 0.4993, 0.8329, 0.5594], ["Si", 0.4995, 0.3334, 0.5575], ["Si", 0.6665, 0.667, 0.5583], ["Si", 0.8328, 0.0002, 0.5586], ["Si", 0.6661, 0.1658, 0.5587], ["Si", 0.8325, 0.5005, 0.5577], ["Si", 0.9995, 0.8344, 0.5585], ["Si", 0.0004, 0.3334, 0.5586], ["C", 0.1667, 0.5, 0.5442], ["C", 0.3333, 0.8333, 0.5442], ["C", 0.1667, 1.0, 0.5442], ["C", 0.3333, 0.3333, 0.5442], ["C", 0.5, 0.6667, 0.5442], ["C", 0.5, 0.1667, 0.5442], ["C", 0.6667, 0.5, 0.5442], ["C", 0.8333, 0.8333, 0.5442], ["C", 0.6667, 1.0, 0.5442], ["C", 0.8333, 0.3333, 0.5442], ["C", 0.0, 0.6667, 0.5442], ["C", 0.0, 0.1667, 0.5442], ["Si", 0.1667, 0.5, 0.5018], ["Si", 0.3333, 0.8333, 0.5018], ["Si", 0.1667, 1.0, 0.5018], ["Si", 0.3333, 0.3333, 0.5018], ["Si", 0.5, 0.6667, 0.5018], ["Si", 0.5, 0.1667, 0.5018], ["Si", 0.6667, 0.5, 0.5018], ["Si", 0.8333, 0.8333, 0.5018], ["Si", 0.6667, 1.0, 0.5018], ["Si", 0.8333, 0.3333, 0.5018], ["Si", 0.0, 0.6667, 0.5018], ["Si", 0.0, 0.1667, 0.5018], ["C", 0.1667, 0.6667, 0.4876], ["C", 0.3333, 0.0, 0.4876], ["C", 0.1667, 0.1667, 0.4876], ["C", 0.3333, 0.5, 0.4876], ["C", 0.5, 0.8333, 0.4876], ["C", 0.5, 0.3333, 0.4876], ["C", 0.6667, 0.6667, 0.4876], ["C", 0.8333, 0.0, 0.4876], ["C", 0.6667, 0.1667, 0.4876], ["C", 0.8333, 0.5, 0.4876], ["C", 0.0, 0.8333, 0.4876], ["C", 0.0, 0.3333, 0.4876], ["Si", 0.1667, 0.6667, 0.4453], ["Si", 0.3333, 0.0, 0.4453], ["Si", 0.1667, 0.1667, 0.4453], ["Si", 0.3333, 0.5, 0.4453], ["Si", 0.5, 0.8333, 0.4453], ["Si", 0.5, 0.3333, 0.4453], ["Si", 0.6667, 0.6667, 0.4453], ["Si", 0.8333, 0.0, 0.4453], ["Si", 0.6667, 0.1667, 0.4453], ["Si", 0.8333, 0.5, 0.4453], ["Si", 0.0, 0.8333, 0.4453], ["Si", 0.0, 0.3333, 0.4453], ["C", 1.0, 0.5, 0.4313], ["C", 0.1667, 0.8333, 0.4313], ["C", 0.0, 0.0, 0.4313], ["C", 0.1667, 0.3333, 0.4313], ["C", 0.3333, 0.6667, 0.4313], ["C", 0.3333, 0.1667, 0.4313], ["C", 0.5, 0.5, 0.4313], ["C", 0.6667, 0.8333, 0.4313], ["C", 0.5, 1.0, 0.4313], ["C", 0.6667, 0.3333, 0.4313], ["C", 0.8333, 0.6667, 0.4313], ["C", 0.8333, 0.1667, 0.4313], ["Si", 1.0, 0.5, 0.3888], ["Si", 0.1667, 0.8333, 0.3888], ["Si", 0.0, 0.0, 0.3888], ["Si", 0.1667, 0.3333, 0.3888], ["Si", 0.3333, 0.6667, 0.3888], ["Si", 0.3333, 0.1667, 0.3888], ["Si", 0.5, 0.5, 0.3888], ["Si", 0.6667, 0.8333, 0.3888], ["Si", 0.5, 1.0, 0.3888], ["Si", 0.6667, 0.3333, 0.3888], ["Si", 0.8333, 0.6667, 0.3888], ["Si", 0.8333, 0.1667, 0.3888], ["C", 0.1667, 0.6667, 0.3747], ["C", 0.3333, 0.0, 0.3747], ["C", 0.1667, 0.1667, 0.3747], ["C", 0.3333, 0.5, 0.3747], ["C", 0.5, 0.8333, 0.3747], ["C", 0.5, 0.3333, 0.3747], ["C", 0.6667, 0.6667, 0.3747], ["C", 0.8333, 0.0, 0.3747], ["C", 0.6667, 0.1667, 0.3747], ["C", 0.8333, 0.5, 0.3747], ["C", 0.0, 0.8333, 0.3747], ["C", 0.0, 0.3333, 0.3747], ["H", 0.1667, 0.6667, 0.3506], ["H", 0.3333, 0.0, 0.3506], ["H", 0.1667, 0.1667, 0.3506], ["H", 0.3333, 0.5, 0.3506], ["H", 0.5, 0.8333, 0.3506], ["H", 0.5, 0.3333, 0.3506], ["H", 0.6667, 0.6667, 0.3506], ["H", 0.8333, 0.0, 0.3506], ["H", 0.6667, 0.1667, 0.3506], ["H", 0.8333, 0.5, 0.3506], ["H", 0.0, 0.8333, 0.3506], ["H", 0.0, 0.3333, 0.3506], ["Si", 1.0, 0.5021, 0.0029], ["Si", 0.1689, 0.8353, 0.0015], ["Si", 0.0065, 0.006, 0.0027], ["Si", 0.1671, 0.3365, 0.0012], ["Si", 0.3276, 0.6669, 0.9991], ["Si", 0.3418, 0.1757, 0.9979], ["Si", 0.4993, 0.5034, 0.0001], ["Si", 0.6777, 0.8373, 0.9991], ["Si", 0.504, 0.0024, 0.9996], ["Si", 0.6702, 0.3472, 0.9988], ["Si", 0.8404, 0.672, 0.0002], ["Si", 0.836, 0.173, 0.0012], ["C", 0.1674, 0.6689, 0.0158], ["C", 0.3374, 0.005, 0.0127], ["C", 0.1737, 0.1727, 0.0138], ["C", 0.333, 0.5042, 0.0138], ["C", 0.5036, 0.8327, 0.012], ["C", 0.5029, 0.339, 0.0144], ["C", 0.6703, 0.67, 0.0134], ["C", 0.8357, 0.005, 0.0144], ["C", 0.6681, 0.1737, 0.0127], ["C", 0.8357, 0.5051, 0.0149], ["C", 0.0041, 0.8378, 0.0156], ["C", 0.0009, 0.3355, 0.0159], ["Si", 0.1669, 0.6669, 0.0573], ["Si", 0.3342, 0.0015, 0.0559], ["Si", 0.1687, 0.168, 0.0565], ["Si", 0.3331, 0.5009, 0.0564], ["Si", 0.5007, 0.8326, 0.0558], ["Si", 0.5005, 0.334, 0.0563], ["Si", 0.6672, 0.6673, 0.0562], ["Si", 0.833, 0.0005, 0.0568], ["Si", 0.6666, 0.1683, 0.056], ["Si", 0.8332, 0.5008, 0.0569], ["Si", 0.0006, 0.8335, 0.0571], ["Si", 0.0001, 0.3335, 0.0574], ["C", 0.1667, 0.5, 0.0705], ["C", 0.3333, 0.8333, 0.0705], ["C", 0.1667, 1.0, 0.0705], ["C", 0.3333, 0.3333, 0.0705], ["C", 0.5, 0.6667, 0.0705], ["C", 0.5, 0.1667, 0.0705], ["C", 0.6667, 0.5, 0.0705], ["C", 0.8333, 0.8333, 0.0705], ["C", 0.6667, 1.0, 0.0705], ["C", 0.8333, 0.3333, 0.0705], ["C", 0.0, 0.6667, 0.0705], ["C", 0.0, 0.1667, 0.0705], ["Si", 0.1667, 0.5, 0.113], ["Si", 0.3333, 0.8333, 0.113], ["Si", 0.1667, 1.0, 0.113], ["Si", 0.3333, 0.3333, 0.113], ["Si", 0.5, 0.6667, 0.113], ["Si", 0.5, 0.1667, 0.113], ["Si", 0.6667, 0.5, 0.113], ["Si", 0.8333, 0.8333, 0.113], ["Si", 0.6667, 1.0, 0.113], ["Si", 0.8333, 0.3333, 0.113], ["Si", 0.0, 0.6667, 0.113], ["Si", 0.0, 0.1667, 0.113], ["C", 0.1667, 0.6667, 0.1271], ["C", 0.3333, 0.0, 0.1271], ["C", 0.1667, 0.1667, 0.1271], ["C", 0.3333, 0.5, 0.1271], ["C", 0.5, 0.8333, 0.1271], ["C", 0.5, 0.3333, 0.1271], ["C", 0.6667, 0.6667, 0.1271], ["C", 0.8333, 0.0, 0.1271], ["C", 0.6667, 0.1667, 0.1271], ["C", 0.8333, 0.5, 0.1271], ["C", 0.0, 0.8333, 0.1271], ["C", 0.0, 0.3333, 0.1271], ["Si", 0.1667, 0.6667, 0.1694], ["Si", 0.3333, 0.0, 0.1694], ["Si", 0.1667, 0.1667, 0.1694], ["Si", 0.3333, 0.5, 0.1694], ["Si", 0.5, 0.8333, 0.1694], ["Si", 0.5, 0.3333, 0.1694], ["Si", 0.6667, 0.6667, 0.1694], ["Si", 0.8333, 0.0, 0.1694], ["Si", 0.6667, 0.1667, 0.1694], ["Si", 0.8333, 0.5, 0.1694], ["Si", 0.0, 0.8333, 0.1694], ["Si", 0.0, 0.3333, 0.1694], ["C", 1.0, 0.5, 0.1834], ["C", 0.1667, 0.8333, 0.1834], ["C", 0.0, 0.0, 0.1834], ["C", 0.1667, 0.3333, 0.1834], ["C", 0.3333, 0.6667, 0.1834], ["C", 0.3333, 0.1667, 0.1834], ["C", 0.5, 0.5, 0.1834], ["C", 0.6667, 0.8333, 0.1834], ["C", 0.5, 1.0, 0.1834], ["C", 0.6667, 0.3333, 0.1834], ["C", 0.8333, 0.6667, 0.1834], ["C", 0.8333, 0.1667, 0.1834], ["Si", 1.0, 0.5, 0.2259], ["Si", 0.1667, 0.8333, 0.2259], ["Si", 0.0, 0.0, 0.2259], ["Si", 0.1667, 0.3333, 0.2259], ["Si", 0.3333, 0.6667, 0.2259], ["Si", 0.3333, 0.1667, 0.2259], ["Si", 0.5, 0.5, 0.2259], ["Si", 0.6667, 0.8333, 0.2259], ["Si", 0.5, 1.0, 0.2259], ["Si", 0.6667, 0.3333, 0.2259], ["Si", 0.8333, 0.6667, 0.2259], ["Si", 0.8333, 0.1667, 0.2259], ["C", 0.1667, 0.6667, 0.2401], ["C", 0.3333, 0.0, 0.2401], ["C", 0.1667, 0.1667, 0.2401], ["C", 0.3333, 0.5, 0.2401], ["C", 0.5, 0.8333, 0.2401], ["C", 0.5, 0.3333, 0.2401], ["C", 0.6667, 0.6667, 0.2401], ["C", 0.8333, 0.0, 0.2401], ["C", 0.6667, 0.1667, 0.2401], ["C", 0.8333, 0.5, 0.2401], ["C", 0.0, 0.8333, 0.2401], ["C", 0.0, 0.3333, 0.2401], ["H", 0.1667, 0.6667, 0.2641], ["H", 0.3333, 0.0, 0.2641], ["H", 0.1667, 0.1667, 0.2641], ["H", 0.3333, 0.5, 0.2641], ["H", 0.5, 0.8333, 0.2641], ["H", 0.5, 0.3333, 0.2641], ["H", 0.6667, 0.6667, 0.2641], ["H", 0.8333, 0.0, 0.2641], ["H", 0.6667, 0.1667, 0.2641], ["H", 0.8333, 0.5, 0.2641], ["H", 0.0, 0.8333, 0.2641], ["H", 0.0, 0.3333, 0.2641], ["O", 0.8457, 0.1814, 0.6521], ["N", 0.186, 0.9968, 0.8109], ["O", 0.4296, 0.7174, 0.7729], ["O", 0.3161, 0.6464, 0.6548], ["O", 0.5718, 0.5776, 0.8598], ["N", 0.7238, 0.8274, 0.8775], ["Si", 0.5058, 0.3384, 0.6626], ["Si", 0.0029, 0.3391, 0.9512], ["O", 0.0313, 0.3966, 0.6933], ["Si", 0.452, 0.9748, 0.6888], ["O", 0.8698, 0.6685, 0.7939], ["N", 0.858, 0.6921, 0.9622], ["Hf", 0.0723, 0.7935, 0.8843], ["O", 0.5997, 0.6545, 0.796], ["N", 0.9511, 0.8835, 0.913], ["N", 0.7028, 0.9143, 0.8044], ["O", 0.1114, 0.3872, 0.8616], ["Hf", 0.5883, 0.9181, 0.9321], ["O", 0.9536, 0.1533, 0.7679], ["Si", 0.8519, 0.082, 0.7979], ["O", 0.358, 0.1933, 0.6517], ["O", 0.4262, 0.1385, 0.7799], ["O", 0.5235, 0.1821, 0.8611], ["Hf", 0.4868, 0.3672, 0.9334], ["O", 0.7183, 0.854, 0.9598], ["Si", 0.2653, 0.5978, 0.7624], ["O", 0.2881, 0.9198, 0.8855], ["O", 0.8338, 0.0069, 0.7023], ["O", 0.6844, 0.8304, 0.6521], ["O", 0.0005, 0.9975, 0.9665], ["Hf", 0.2562, 0.5192, 0.6907], ["O", 0.1431, 0.3354, 0.9646], ["O", 0.4553, 0.3878, 0.8186], ["O", 0.0413, 0.6472, 0.6971], ["O", 0.353, 0.5945, 0.8386], ["O", 0.6566, 0.582, 0.9176], ["N", 0.0609, 0.6533, 0.9159], ["O", 0.5855, 0.4515, 0.7491], ["O", 0.7979, 0.4056, 0.7019], ["O", 0.1103, 0.7206, 0.842], ["Si", 0.7033, 0.6552, 0.8843], ["Hf", 0.079, 0.7705, 0.7948], ["O", 0.4771, 0.8777, 0.8513], ["O", 0.6788, 0.3857, 0.9628], ["O", 0.9635, 0.495, 0.649], ["Si", 0.9005, 0.9507, 0.8842], ["O", 0.8372, 0.6796, 0.6509], ["Hf", 0.3526, 0.4174, 0.8569], ["O", 0.1245, 0.2588, 0.7183], ["O", 0.8443, 0.6318, 0.8804], ["O", 0.0045, 0.3438, 0.9157], ["O", 0.4146, 0.521, 0.714], ["O", 0.2867, 0.8804, 0.6995], ["Hf", 0.5786, 0.7723, 0.8397], ["Si", 0.9668, 0.2811, 0.8818], ["O", 0.1728, 0.3378, 0.6539], ["Si", 0.1245, 0.8155, 0.6867], ["Si", 0.6054, 0.7906, 0.7768], ["O", 0.9822, 0.1037, 0.8214], ["Hf", 0.4318, 0.1957, 0.8241], ["O", 0.4214, 0.7871, 0.9082], ["O", 0.237, 0.6137, 0.7282], ["O", 0.373, 0.3747, 0.899], ["O", 0.6587, 0.3423, 0.9083], ["O", 0.1522, 0.8342, 0.6508], ["O", 0.6827, 0.8623, 0.7461], ["Hf", 0.8323, 0.5398, 0.9287], ["O", 0.531, 0.3695, 0.6983], ["Si", 0.4368, 0.9143, 0.884], ["O", 0.3633, 0.199, 0.9616], ["Si", 0.1191, 0.2561, 0.7543], ["O", 0.5437, 0.9042, 0.7032], ["N", 0.0027, 0.4966, 0.9634], ["O", 0.5171, 0.9913, 0.9633], ["O", 0.9918, 0.0218, 0.6524], ["O", 0.9501, 0.4467, 0.8175], ["Hf", 0.9938, 0.1846, 0.6796], ["O", 0.4982, 0.48, 0.6503], ["O", 0.012, 0.9401, 0.8586], ["O", 0.1652, 0.8115, 0.9652], ["O", 0.4834, 0.4987, 0.9641], ["O", 0.6459, 0.3356, 0.6494], ["Si", 0.56, 0.5149, 0.7168], ["O", 0.5053, 0.1283, 0.7044], ["Si", 0.6936, 0.9835, 0.7219], ["Si", 0.2506, 0.0572, 0.7738], ["O", 0.8206, 0.2842, 0.8727], ["O", 0.6649, 0.3481, 0.8179], ["O", 0.7168, 0.1321, 0.7366], ["O", 0.2115, 0.18, 0.7652], ["O", 0.9365, 0.1169, 0.8844], ["Si", 0.7988, 0.3367, 0.802], ["O", 0.2436, 0.1985, 0.8479], ["O", 0.4823, 0.9926, 0.653], ["O", 0.1698, 0.8976, 0.759], ["O", 0.8551, 0.1951, 0.9639], ["N", 0.5947, 0.055, 0.9007], ["Si", 0.8881, 0.8526, 0.9481], ["O", 0.198, 0.4218, 0.7702], ["O", 0.7821, 0.1811, 0.807], ["O", 0.179, 0.6457, 0.7883], ["O", 0.7023, 0.6622, 0.7089], ["Hf", 0.6628, 0.5072, 0.7905], ["Si", 0.1461, 0.6646, 0.9487], ["Si", 0.1014, 0.0629, 0.8324], ["O", 0.0265, 0.8805, 0.6982], ["Hf", 0.1456, 0.5597, 0.8323], ["O", 0.2941, 0.6636, 0.9623], ["Si", 0.9489, 0.4858, 0.6846], ["Hf", 0.6535, 0.28, 0.7295], ["O", 0.7748, 0.3848, 0.7691], ["Si", 0.6527, 0.2203, 0.885], ["Hf", 0.8283, 0.816, 0.6802]]}, "structure_after_r2scan": {"lattice_angstrom": [[9.228, 5.328, 0.0], [-9.228, 5.328, 0.0], [0.0, 0.0, 44.581]], "sites_fractional": [["Si", 0.994, 0.4966, 0.6132], ["Si", 0.1621, 0.8302, 0.6144], ["Si", 0.9976, 0.0003, 0.6146], ["Si", 0.1688, 0.3327, 0.6154], ["Si", 0.3297, 0.661, 0.6172], ["Si", 0.3342, 0.1653, 0.614], ["Si", 0.5, 0.4974, 0.6132], ["Si", 0.6683, 0.8303, 0.6159], ["Si", 0.4964, 0.9947, 0.6159], ["Si", 0.6654, 0.3317, 0.6122], ["Si", 0.8325, 0.665, 0.6139], ["Si", 0.8334, 0.1657, 0.6151], ["C", 0.1653, 0.6641, 0.6014], ["C", 0.3316, 0.9972, 0.6012], ["C", 0.1668, 0.1656, 0.6013], ["C", 0.3329, 0.4987, 0.6012], ["C", 0.4979, 0.8288, 0.6026], ["C", 0.4982, 0.3309, 0.5987], ["C", 0.6652, 0.664, 0.6002], ["C", 0.8314, 0.999, 0.6005], ["C", 0.6647, 0.1627, 0.6014], ["C", 0.8307, 0.4986, 0.5992], ["C", 0.9985, 0.8339, 0.6003], ["C", 0.0013, 0.3323, 0.6008], ["Si", 0.167, 0.6662, 0.5587], ["Si", 0.333, 0.9995, 0.5586], ["Si", 0.1666, 0.1664, 0.5585], ["Si", 0.333, 0.5, 0.5586], ["Si", 0.4994, 0.8321, 0.5593], ["Si", 0.4995, 0.333, 0.5574], ["Si", 0.6664, 0.6663, 0.5583], ["Si", 0.8327, 0.9996, 0.5585], ["Si", 0.6662, 0.1653, 0.5586], ["Si", 0.8327, 0.5, 0.5576], ["Si", 0.9996, 0.8337, 0.5583], ["Si", 0.0005, 0.3329, 0.5585], ["C", 0.1667, 0.5, 0.5442], ["C", 0.3333, 0.8333, 0.5442], ["C", 0.1667, 1.0, 0.5442], ["C", 0.3333, 0.3333, 0.5442], ["C", 0.5, 0.6667, 0.5442], ["C", 0.5, 0.1667, 0.5442], ["C", 0.6667, 0.5, 0.5442], ["C", 0.8333, 0.8333, 0.5442], ["C", 0.6667, 1.0, 0.5442], ["C", 0.8333, 0.3333, 0.5442], ["C", 0.0, 0.6667, 0.5442], ["C", 0.0, 0.1667, 0.5442], ["Si", 0.1667, 0.5, 0.5018], ["Si", 0.3333, 0.8333, 0.5018], ["Si", 0.1667, 1.0, 0.5018], ["Si", 0.3333, 0.3333, 0.5018], ["Si", 0.5, 0.6667, 0.5018], ["Si", 0.5, 0.1667, 0.5018], ["Si", 0.6667, 0.5, 0.5018], ["Si", 0.8333, 0.8333, 0.5018], ["Si", 0.6667, 1.0, 0.5018], ["Si", 0.8333, 0.3333, 0.5018], ["Si", 0.0, 0.6667, 0.5018], ["Si", 0.0, 0.1667, 0.5018], ["C", 0.1667, 0.6667, 0.4876], ["C", 0.3333, 0.0, 0.4876], ["C", 0.1667, 0.1667, 0.4876], ["C", 0.3333, 0.5, 0.4876], ["C", 0.5, 0.8333, 0.4876], ["C", 0.5, 0.3333, 0.4876], ["C", 0.6667, 0.6667, 0.4876], ["C", 0.8333, 0.0, 0.4876], ["C", 0.6667, 0.1667, 0.4876], ["C", 0.8333, 0.5, 0.4876], ["C", 0.0, 0.8333, 0.4876], ["C", 0.0, 0.3333, 0.4876], ["Si", 0.1667, 0.6667, 0.4453], ["Si", 0.3333, 0.0, 0.4453], ["Si", 0.1667, 0.1667, 0.4453], ["Si", 0.3333, 0.5, 0.4453], ["Si", 0.5, 0.8333, 0.4453], ["Si", 0.5, 0.3333, 0.4453], ["Si", 0.6667, 0.6667, 0.4453], ["Si", 0.8333, 0.0, 0.4453], ["Si", 0.6667, 0.1667, 0.4453], ["Si", 0.8333, 0.5, 0.4453], ["Si", 0.0, 0.8333, 0.4453], ["Si", 0.0, 0.3333, 0.4453], ["C", 1.0, 0.5, 0.4313], ["C", 0.1667, 0.8333, 0.4313], ["C", 0.0, 0.0, 0.4313], ["C", 0.1667, 0.3333, 0.4313], ["C", 0.3333, 0.6667, 0.4313], ["C", 0.3333, 0.1667, 0.4313], ["C", 0.5, 0.5, 0.4313], ["C", 0.6667, 0.8333, 0.4313], ["C", 0.5, 1.0, 0.4313], ["C", 0.6667, 0.3333, 0.4313], ["C", 0.8333, 0.6667, 0.4313], ["C", 0.8333, 0.1667, 0.4313], ["Si", 1.0, 0.5, 0.3888], ["Si", 0.1667, 0.8333, 0.3888], ["Si", 0.0, 0.0, 0.3888], ["Si", 0.1667, 0.3333, 0.3888], ["Si", 0.3333, 0.6667, 0.3888], ["Si", 0.3333, 0.1667, 0.3888], ["Si", 0.5, 0.5, 0.3888], ["Si", 0.6667, 0.8333, 0.3888], ["Si", 0.5, 1.0, 0.3888], ["Si", 0.6667, 0.3333, 0.3888], ["Si", 0.8333, 0.6667, 0.3888], ["Si", 0.8333, 0.1667, 0.3888], ["C", 0.1667, 0.6667, 0.3747], ["C", 0.3333, 0.0, 0.3747], ["C", 0.1667, 0.1667, 0.3747], ["C", 0.3333, 0.5, 0.3747], ["C", 0.5, 0.8333, 0.3747], ["C", 0.5, 0.3333, 0.3747], ["C", 0.6667, 0.6667, 0.3747], ["C", 0.8333, 0.0, 0.3747], ["C", 0.6667, 0.1667, 0.3747], ["C", 0.8333, 0.5, 0.3747], ["C", 0.0, 0.8333, 0.3747], ["C", 0.0, 0.3333, 0.3747], ["H", 0.1667, 0.6667, 0.3506], ["H", 0.3333, 0.0, 0.3506], ["H", 0.1667, 0.1667, 0.3506], ["H", 0.3333, 0.5, 0.3506], ["H", 0.5, 0.8333, 0.3506], ["H", 0.5, 0.3333, 0.3506], ["H", 0.6667, 0.6667, 0.3506], ["H", 0.8333, 0.0, 0.3506], ["H", 0.6667, 0.1667, 0.3506], ["H", 0.8333, 0.5, 0.3506], ["H", 0.0, 0.8333, 0.3506], ["H", 0.0, 0.3333, 0.3506], ["Si", 0.9977, 0.4978, 0.0024], ["Si", 0.1646, 0.8348, 0.002], ["Si", 0.0013, 0.0008, 0.0015], ["Si", 0.1658, 0.3341, 0.001], ["Si", 0.3293, 0.6703, 0.0002], ["Si", 0.3376, 0.1717, 0.9982], ["Si", 0.4974, 0.5005, 0.9991], ["Si", 0.6676, 0.834, 0.9991], ["Si", 0.4988, 0.0023, 0.9999], ["Si", 0.6677, 0.3421, 0.9989], ["Si", 0.8351, 0.6671, 0.999], ["Si", 0.834, 0.17, 0.0007], ["C", 0.1646, 0.6681, 0.0149], ["C", 0.3321, 0.0021, 0.0134], ["C", 0.1689, 0.1688, 0.0135], ["C", 0.3318, 0.5038, 0.0132], ["C", 0.4994, 0.8339, 0.0135], ["C", 0.5004, 0.3362, 0.0142], ["C", 0.6667, 0.6669, 0.0128], ["C", 0.8334, 0.002, 0.0135], ["C", 0.6664, 0.1709, 0.0127], ["C", 0.8339, 0.502, 0.0145], ["C", 0.9995, 0.834, 0.0152], ["C", 0.9997, 0.3333, 0.0158], ["Si", 0.1663, 0.6668, 0.0571], ["Si", 0.3331, 0.0008, 0.0562], ["Si", 0.1676, 0.1671, 0.0563], ["Si", 0.3334, 0.501, 0.0562], ["Si", 0.4998, 0.8329, 0.0562], ["Si", 0.5002, 0.3336, 0.0562], ["Si", 0.6668, 0.6664, 0.0557], ["Si", 0.833, 0.0001, 0.0563], ["Si", 0.6664, 0.1677, 0.0559], ["Si", 0.8328, 0.5003, 0.0566], ["Si", 0.9995, 0.833, 0.057], ["Si", 0.9997, 0.3331, 0.0573], ["C", 0.1667, 0.5, 0.0705], ["C", 0.3333, 0.8333, 0.0705], ["C", 0.1667, 1.0, 0.0705], ["C", 0.3333, 0.3333, 0.0705], ["C", 0.5, 0.6667, 0.0705], ["C", 0.5, 0.1667, 0.0705], ["C", 0.6667, 0.5, 0.0705], ["C", 0.8333, 0.8333, 0.0705], ["C", 0.6667, 1.0, 0.0705], ["C", 0.8333, 0.3333, 0.0705], ["C", 0.0, 0.6667, 0.0705], ["C", 0.0, 0.1667, 0.0705], ["Si", 0.1667, 0.5, 0.113], ["Si", 0.3333, 0.8333, 0.113], ["Si", 0.1667, 1.0, 0.113], ["Si", 0.3333, 0.3333, 0.113], ["Si", 0.5, 0.6667, 0.113], ["Si", 0.5, 0.1667, 0.113], ["Si", 0.6667, 0.5, 0.113], ["Si", 0.8333, 0.8333, 0.113], ["Si", 0.6667, 1.0, 0.113], ["Si", 0.8333, 0.3333, 0.113], ["Si", 0.0, 0.6667, 0.113], ["Si", 0.0, 0.1667, 0.113], ["C", 0.1667, 0.6667, 0.1271], ["C", 0.3333, 0.0, 0.1271], ["C", 0.1667, 0.1667, 0.1271], ["C", 0.3333, 0.5, 0.1271], ["C", 0.5, 0.8333, 0.1271], ["C", 0.5, 0.3333, 0.1271], ["C", 0.6667, 0.6667, 0.1271], ["C", 0.8333, 0.0, 0.1271], ["C", 0.6667, 0.1667, 0.1271], ["C", 0.8333, 0.5, 0.1271], ["C", 0.0, 0.8333, 0.1271], ["C", 0.0, 0.3333, 0.1271], ["Si", 0.1667, 0.6667, 0.1694], ["Si", 0.3333, 0.0, 0.1694], ["Si", 0.1667, 0.1667, 0.1694], ["Si", 0.3333, 0.5, 0.1694], ["Si", 0.5, 0.8333, 0.1694], ["Si", 0.5, 0.3333, 0.1694], ["Si", 0.6667, 0.6667, 0.1694], ["Si", 0.8333, 0.0, 0.1694], ["Si", 0.6667, 0.1667, 0.1694], ["Si", 0.8333, 0.5, 0.1694], ["Si", 0.0, 0.8333, 0.1694], ["Si", 0.0, 0.3333, 0.1694], ["C", 1.0, 0.5, 0.1834], ["C", 0.1667, 0.8333, 0.1834], ["C", 0.0, 0.0, 0.1834], ["C", 0.1667, 0.3333, 0.1834], ["C", 0.3333, 0.6667, 0.1834], ["C", 0.3333, 0.1667, 0.1834], ["C", 0.5, 0.5, 0.1834], ["C", 0.6667, 0.8333, 0.1834], ["C", 0.5, 1.0, 0.1834], ["C", 0.6667, 0.3333, 0.1834], ["C", 0.8333, 0.6667, 0.1834], ["C", 0.8333, 0.1667, 0.1834], ["Si", 1.0, 0.5, 0.2259], ["Si", 0.1667, 0.8333, 0.2259], ["Si", 0.0, 0.0, 0.2259], ["Si", 0.1667, 0.3333, 0.2259], ["Si", 0.3333, 0.6667, 0.2259], ["Si", 0.3333, 0.1667, 0.2259], ["Si", 0.5, 0.5, 0.2259], ["Si", 0.6667, 0.8333, 0.2259], ["Si", 0.5, 1.0, 0.2259], ["Si", 0.6667, 0.3333, 0.2259], ["Si", 0.8333, 0.6667, 0.2259], ["Si", 0.8333, 0.1667, 0.2259], ["C", 0.1667, 0.6667, 0.2401], ["C", 0.3333, 0.0, 0.2401], ["C", 0.1667, 0.1667, 0.2401], ["C", 0.3333, 0.5, 0.2401], ["C", 0.5, 0.8333, 0.2401], ["C", 0.5, 0.3333, 0.2401], ["C", 0.6667, 0.6667, 0.2401], ["C", 0.8333, 0.0, 0.2401], ["C", 0.6667, 0.1667, 0.2401], ["C", 0.8333, 0.5, 0.2401], ["C", 0.0, 0.8333, 0.2401], ["C", 0.0, 0.3333, 0.2401], ["H", 0.1667, 0.6667, 0.2641], ["H", 0.3333, 0.0, 0.2641], ["H", 0.1667, 0.1667, 0.2641], ["H", 0.3333, 0.5, 0.2641], ["H", 0.5, 0.8333, 0.2641], ["H", 0.5, 0.3333, 0.2641], ["H", 0.6667, 0.6667, 0.2641], ["H", 0.8333, 0.0, 0.2641], ["H", 0.6667, 0.1667, 0.2641], ["H", 0.8333, 0.5, 0.2641], ["H", 0.0, 0.8333, 0.2641], ["H", 0.0, 0.3333, 0.2641], ["O", 0.848, 0.1741, 0.6516], ["N", 0.1909, 0.9737, 0.8093], ["O", 0.4374, 0.6932, 0.7717], ["O", 0.3167, 0.6372, 0.6542], ["O", 0.5829, 0.556, 0.859], ["N", 0.749, 0.8055, 0.8764], ["Si", 0.5063, 0.3318, 0.662], ["Si", 0.0061, 0.3324, 0.9506], ["O", 0.0384, 0.3877, 0.6924], ["Si", 0.4556, 0.9633, 0.6879], ["O", 0.8788, 0.643, 0.7936], ["N", 0.8617, 0.677, 0.9606], ["Hf", 0.0865, 0.7717, 0.88], ["O", 0.607, 0.6274, 0.7937], ["N", 0.0004, 0.873, 0.9109], ["N", 0.7204, 0.8855, 0.8033], ["O", 0.1176, 0.3612, 0.8613], ["Hf", 0.5323, 0.8736, 0.937], ["O", 0.9662, 0.1257, 0.7665], ["Si", 0.8638, 0.0566, 0.7965], ["O", 0.3593, 0.187, 0.6511], ["O", 0.4359, 0.1165, 0.7801], ["O", 0.5375, 0.1581, 0.8617], ["Hf", 0.4897, 0.3512, 0.9344], ["O", 0.6657, 0.8396, 0.9625], ["Si", 0.2734, 0.5742, 0.7607], ["O", 0.2985, 0.9, 0.879], ["O", 0.8354, 0.9957, 0.7015], ["O", 0.6863, 0.8234, 0.6517], ["O", 0.0072, 0.9832, 0.9649], ["Hf", 0.264, 0.5036, 0.689], ["O", 0.1467, 0.3317, 0.9642], ["O", 0.4685, 0.363, 0.819], ["O", 0.0449, 0.6386, 0.6968], ["O", 0.3635, 0.569, 0.837], ["O", 0.6618, 0.5543, 0.9162], ["N", 0.0684, 0.6443, 0.9151], ["O", 0.5964, 0.4356, 0.7483], ["O", 0.8032, 0.3932, 0.701], ["O", 0.1155, 0.6861, 0.8392], ["Si", 0.7136, 0.632, 0.8835], ["Hf", 0.0873, 0.7453, 0.7931], ["O", 0.4998, 0.8597, 0.8493], ["O", 0.6765, 0.376, 0.9626], ["O", 0.9652, 0.4877, 0.6487], ["Si", 0.9231, 0.9305, 0.8851], ["O", 0.8385, 0.6728, 0.6501], ["Hf", 0.364, 0.3949, 0.8563], ["O", 0.1315, 0.2443, 0.7167], ["O", 0.853, 0.6063, 0.8801], ["O", 0.007, 0.3323, 0.915], ["O", 0.4211, 0.5084, 0.7144], ["O", 0.2903, 0.8712, 0.6986], ["Hf", 0.5965, 0.7503, 0.8389], ["Si", 0.9763, 0.2548, 0.8821], ["O", 0.1745, 0.3289, 0.653], ["Si", 0.1274, 0.8068, 0.6863], ["Si", 0.6132, 0.7664, 0.7758], ["O", 0.9944, 0.0875, 0.821], ["Hf", 0.4435, 0.1694, 0.8246], ["O", 0.4023, 0.7492, 0.9042], ["O", 0.2404, 0.594, 0.7271], ["O", 0.3834, 0.3515, 0.8984], ["O", 0.6784, 0.3157, 0.909], ["O", 0.1533, 0.8271, 0.6504], ["O", 0.6858, 0.8478, 0.7452], ["Hf", 0.8353, 0.518, 0.927], ["O", 0.5339, 0.3578, 0.6976], ["Si", 0.4445, 0.8873, 0.8812], ["O", 0.3557, 0.1858, 0.9619], ["Si", 0.1303, 0.2332, 0.7526], ["O", 0.5465, 0.8917, 0.7023], ["N", 0.0105, 0.4928, 0.9628], ["O", 0.493, 0.9945, 0.9637], ["O", 0.993, 0.013, 0.6517], ["O", 0.9587, 0.4079, 0.8155], ["Hf", 0.9946, 0.1731, 0.6785], ["O", 0.4956, 0.473, 0.6503], ["O", 0.0228, 0.9167, 0.8568], ["O", 0.1441, 0.8113, 0.9635], ["O", 0.4801, 0.4875, 0.963], ["O", 0.6474, 0.3327, 0.6487], ["Si", 0.5663, 0.5018, 0.7169], ["O", 0.5122, 0.1182, 0.7031], ["Si", 0.6954, 0.9694, 0.7214], ["Si", 0.261, 0.035, 0.773], ["O", 0.8226, 0.2381, 0.8719], ["O", 0.6735, 0.3177, 0.8173], ["O", 0.7218, 0.1189, 0.7359], ["O", 0.2258, 0.158, 0.7621], ["O", 0.9623, 0.0974, 0.8865], ["Si", 0.8042, 0.3057, 0.8003], ["O", 0.2543, 0.1763, 0.8469], ["O", 0.4844, 0.9833, 0.6523], ["O", 0.1816, 0.8752, 0.7581], ["O", 0.8577, 0.1953, 0.9638], ["N", 0.589, 0.0175, 0.9022], ["Si", 0.9834, 0.8408, 0.9471], ["O", 0.2079, 0.3983, 0.769], ["O", 0.7816, 0.1469, 0.8025], ["O", 0.1847, 0.6185, 0.7865], ["O", 0.7071, 0.6493, 0.7083], ["Hf", 0.6717, 0.4807, 0.7903], ["Si", 0.1459, 0.6603, 0.9481], ["Si", 0.1116, 0.0423, 0.8314], ["O", 0.0285, 0.8714, 0.6974], ["Hf", 0.1538, 0.5276, 0.8297], ["O", 0.3065, 0.6879, 0.9619], ["Si", 0.9557, 0.4769, 0.6843], ["Hf", 0.6591, 0.2667, 0.7284], ["O", 0.7817, 0.3653, 0.7684], ["Si", 0.6601, 0.1854, 0.8866], ["Hf", 0.8294, 0.8061, 0.6795]]}, "definitions": "The barrier for holes is the channel's valence edge less the insulator's, and that for electrons is the insulator's conduction edge less the channel's. By our own rule, the glass's valence edge passes over one filled level for every 20 anions, which in oxides usually puts it 0.2 to 0.7 eV under the highest, and with nitrogen can put it further. Its conduction edge passes over up to as many empty levels that are spread over fewer than ten atoms.", "run_times": ["r²SCAN and HSE06 on the channel's crystal (8 atoms): 8 s on 16 vCPUs (Intel Xeon).", "melt, quench and vibrations of the glass with PET-MAD, 6 runs (110 atoms): 2,284 to 2,902 s each on 4 vCPUs (AMD EPYC).", "r²SCAN relaxation of the glass in the DFT code, 6 runs (110 atoms): 137 to 365 s each on 16 vCPUs (AMD EPYC, Intel Xeon).", "levels of the glass in the DFT code, once with HSE06 and twice with dielectric-dependent PBE0, 6 runs (110 atoms): 372 to 637 s each on 16 vCPUs (AMD EPYC, Intel Xeon).", "melt and quench of the insulator on the channel with PET-MAD, 10 runs (281 atoms): 1,074 to 1,912 s each on 16 vCPUs (AMD EPYC, Intel Xeon).", "r²SCAN relaxation of the stack in the DFT code, 10 runs (377 atoms): 269 to 599 s each on 16 vCPUs (AMD EPYC, Intel Xeon)."]}